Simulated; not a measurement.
{"material": "amorphous Ti₈₈Y₁₂ oxide", "nominal_atomic_percent": {"O": 65.99, "Ti": 29.93, "Y": 4.08}, "how_its_cells_were_made": "The learned potential PET-MAD-S 1.6 cooled 6 melts of about 100 atoms (starting temperature 2900 to 3200 K) at 65 to 71 K/ps, with its pressure corrected to DFT's, to 45% of their starting temperature, and then to 300 K in a few ps. VASP, in r²SCAN+rVV10 without spin, then relaxed each glass's atoms and volume at 0 K. Springs kept the hot anions from pairing. So fast a quench leaves more disorder than a real glass has, and the composition may really crystallise or unmix.", "cell": "Number 4 of 5. One cell's values scatter about the glass's.", "atoms_in_the_cell": {"O": 66, "Ti": 30, "Y": 4}, "structure": {"method": "A learned potential's quench, last relaxed in r²SCAN+rVV10 by our DFT code.", "cubic_cell_side_angstrom": 10.386, "positions_angstrom": {"O": [[1.65, 6.68, 3.19], [8.21, 9.54, 4.76], [3.92, 1.47, 8.65], [4.55, 7.43, 2.26], [1.59, 5.82, 0.59], [4.13, 5.81, 4.05], [0.18, 3.58, 0.82], [9.25, 9.14, 8.47], [0.52, 4.49, 4.12], [4.08, 5.12, 1.15], [1.93, 8.45, 1.62], [6.01, 8.98, 3.89], [3.04, 4.95, 8.83], [5.7, 3.89, 2.7], [4.48, 9.4, 8.23], [2.38, 1.0, 3.68], [3.36, 7.34, 10.29], [1.87, 6.74, 5.64], [5.55, 4.19, 9.02], [8.48, 8.46, 2.12], [1.36, 7.56, 8.32], [8.26, 3.11, 8.51], [7.12, 0.83, 1.6], [9.56, 3.56, 6.45], [4.29, 3.06, 5.08], [6.25, 9.05, 0.15], [7.64, 3.25, 0.71], [6.45, 0.91, 9.35], [6.06, 2.32, 7.3], [1.59, 9.97, 9.26], [6.88, 9.92, 6.92], [0.37, 1.77, 4.97], [1.51, 2.49, 8.75], [6.92, 6.29, 3.42], [9.17, 1.39, 2.94], [3.09, 8.98, 4.11], [3.84, 9.95, 0.45], [2.48, 1.78, 6.41], [5.0, 7.61, 5.95], [7.56, 5.07, 7.03], [9.6, 7.27, 4.05], [1.98, 4.35, 6.33], [5.13, 5.07, 6.43], [7.14, 3.77, 4.98], [7.57, 7.25, 5.69], [2.73, 3.8, 3.03], [4.29, 1.17, 2.21], [9.93, 6.08, 6.84], [8.67, 3.88, 2.83], [8.18, 1.36, 5.65], [10.37, 0.94, 7.38], [1.89, 9.61, 6.21], [5.3, 2.45, 0.48], [1.59, 0.83, 1.25], [4.79, 0.37, 5.82], [2.77, 2.92, 0.48], [7.45, 7.5, 8.12], [0.39, 9.47, 3.63], [6.33, 6.25, 0.54], [0.5, 4.75, 8.63], [5.13, 6.9, 8.59], [8.64, 5.54, 9.8], [6.43, 1.49, 3.84], [10.09, 8.71, 6.18], [10.28, 8.12, 0.32], [9.57, 6.13, 1.78]], "Ti": [[6.53, 0.16, 4.97], [3.0, 0.46, 5.31], [5.45, 0.47, 7.77], [5.65, 5.87, 2.11], [2.83, 6.63, 1.75], [5.62, 0.56, 0.77], [9.05, 4.54, 1.08], [1.13, 8.37, 4.97], [9.54, 0.51, 4.42], [4.72, 8.53, 9.75], [0.46, 9.64, 7.71], [6.68, 2.77, 9.49], [2.13, 5.08, 4.45], [0.72, 2.46, 6.72], [1.56, 8.24, 10.03], [2.72, 10.24, 2.16], [4.51, 7.81, 4.26], [8.99, 4.87, 8.15], [5.32, 4.34, 4.7], [7.77, 7.99, 3.72], [4.59, 5.55, 9.69], [1.26, 5.95, 7.31], [8.24, 8.63, 6.89], [7.69, 2.88, 6.53], [2.46, 1.33, 9.73], [6.19, 6.54, 6.95], [10.33, 7.71, 2.29], [4.12, 3.01, 1.9], [1.61, 4.24, 10.04], [7.46, 2.43, 2.56]], "Y": [[8.12, 7.78, 10.23], [3.9, 3.38, 7.31], [0.83, 2.59, 2.82], [8.88, 5.26, 4.84]]}}, "density": {"method": "The volume that VASP's r²SCAN+rVV10 gave after the learned potential's quench.", "known_error": "It was 4% from the measured density (root mean square) in 45 oxide glasses and dense films.", "g_per_cm3": 4.22}, "thermal_conductivity": {"method": "Calculated by the harmonic theory of Allen and Feldman, in r²SCAN+rVV10 without spin, by our plane-wave PAW DFT code. That relaxed the cell's atoms again at its volume, to 0.003 eV/Å, and found its force constants by perturbation theory, at 500 eV and Γ. They were interpolated to 4×4×4 wavevectors, with the long-ranged forces of the Born charges. A mode's diffusivity sums its couplings to the others by the heat flux, and we gave that sum's delta function a Gaussian's standard deviation of 1.2 meV, which is four spacings of the lower half of the modes. The modes have Bose–Einstein statistics, and the structure is frozen at every temperature. Anharmonicity, the long free paths of sound waves, any electrons' heat and a film's interfaces are left out.", "known_error": "It usually reads low, and it failed its check on films. For about 55 bulk oxide glasses at room temperature, it gave a median 0.8 of the measured value, and 0.65 to 1.1 for eight in ten. About a quarter of those were measured as diffusivities, which we multiplied by our own heat capacities. For 19 oxide and nitride films the median was 0.8 too, but that range was 0.5 to 1.6, and it predicted the changes between one laboratory's films no better than assuming none. In–Zn and In–Ga–Zn oxides read 0.45 to 0.75, and no oxide of Hf or Zr could be checked. Other temperatures are nearly unchecked, and the cold values can be much lower still, as Si₃N₄'s was at 100 K.", "at_300_k_w_per_m_k": 1.21, "along_x_y_and_z_at_300_k_w_per_m_k": [1.19, 1.2, 1.23], "by_temperature_w_per_m_k": {"100 K": 0.528, "150 K": 0.787, "200 K": 0.976, "250 K": 1.11, "300 K": 1.21, "400 K": 1.33, "500 K": 1.39, "600 K": 1.43}}, "dielectric_response": {"method": "Perturbation theory in r²SCAN+rVV10 by our DFT code, on a shifted 2×2×2 mesh, with the ions' part from the harmonic modes at Γ. One soft mode can dominate that part in a cell.", "known_error": "These weren't themselves checked against measurements. In 356 oxide cells both constants were a median 2% above those of a method in VASP, whose static constant erred by about 25% against measured oxides. That one was 1.6 to 1.8 times too high for five of nine films with much La or Zr, and only 0.4 to 0.6 of the four highest measured constants, those of Nb₂O₅, SrTa₂O₆, LaLuO₃ and a bismuth borate.", "electronic_dielectric_constant": 5.56, "static_dielectric_constant": 37.2, "mean_born_charges_e": {"O": -2.63, "Ti": 5.23, "Y": 4.25}}, "notes_on_the_results": {"remarks": ["One melt gave no relaxation. The relaxation stalled."]}, "run_times": ["r²SCAN+rVV10 relaxation, perturbation theory with a field and Allen–Feldman sums in our DFT code (100 atoms): 597 s on 16 vCPUs (AMD EPYC)."]}